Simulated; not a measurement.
{"formula": "AgGeNbO5", "space_group": "C2/c", "property": "Seebeck coefficient against doping and temperature", "of": {"carriers": "electrons"}, "method": {"name": "Boltzmann equation at a constant relaxation time, on HSE06's bands with spin–orbit coupling, as our own script fitted them to its levels and r²SCAN's", "program": "The DFT code and BoltzTraP2 26.3.1", "known_error": "In our only tests with gaps over 1 eV in r²SCAN, on three oxides and TiCoSb, whose gaps reach 2.2 eV, it fell short of all 14 measured coefficients, typically by a third."}, "notes": ["BoltzTraP2 interpolated the bands from 182 k-points that symmetry leaves distinct, and misses further points near the edges by about 1 meV.", "Each mass is that of one parabolic band with as many electrons and the same conductivity or Seebeck coefficient.", "The values without an axis are for grains of all orientations side by side. In so low a symmetry the axes are the conductivity's principal ones, which are found anew at each doping and temperature.", "While one sign of carrier conducts, the coefficient depends on how the relaxation time changes with energy, and not on its length. The second set of values has scattering in proportion to the density of states, which in doped crystals missed measurements by more, nearly always falling short, and sometimes had the wrong sign.", "Doping only moves the Fermi level in the static crystal's bands, which is crude at 10²¹ per cm³. Phonon drag and polarons are left out, and whether the crystal can be so doped or so heated isn't calculated.", "The remaining notes are on the crystal's structure and ground state.", "r²SCAN puts Cu's and Ag's filled d levels too high, so such a compound's gap is typically 0.8 to 1.5 eV too narrow, and can close."], "caution": "Some of these results are doubtful; see the notes after them.", "values": {"net_doping_per_cm3": [1e+18, 1e+19, 1e+20, 1e+21], "seebeck_coefficient_microvolt_per_K": {"300 K": [-528, -332, -159, -70], "600 K": [-652, -455, -267, -119], "900 K": [-722, -524, -330, -156]}, "seebeck_coefficient_with_scattering_by_density_of_states_microvolt_per_K": {"300 K": [-457, -263, -94, -30], "600 K": [-560, -363, -176, -61], "900 K": [-630, -432, -240, -91]}, "seebeck_coefficient_by_axis_microvolt_per_K": {"best conducting": {"300 K": [-535, -340, -168, -77], "600 K": [-667, -470, -281, -130], "900 K": [-737, -539, -344, -166]}, "second": {"300 K": [-513, -317, -141, -42], "600 K": [-614, -417, -227, -68], "900 K": [-669, -471, -276, -96]}, "third": {"300 K": [-510, -314, -136, -29], "600 K": [-604, -406, -215, -58], "900 K": [-658, -460, -266, -91]}}, "conductivity_over_relaxation_time_1e18_per_ohm_m_s": {"300 K": [0.027, 0.26, 2.5, 21], "600 K": [0.023, 0.23, 2.3, 20], "900 K": [0.021, 0.21, 2.0, 18]}, "conductivity_over_relaxation_time_by_axis_1e18_per_ohm_m_s": {"best conducting": {"300 K": [0.054, 0.53, 5.3, 50], "600 K": [0.051, 0.51, 5.1, 49], "900 K": [0.049, 0.49, 4.9, 47]}, "second": {"300 K": [0.015, 0.14, 1.3, 7.3], "600 K": [0.011, 0.1, 0.97, 6.0], "900 K": [0.0075, 0.075, 0.71, 4.8]}, "third": {"300 K": [0.011, 0.11, 0.99, 4.4], "600 K": [0.0077, 0.076, 0.7, 3.7], "900 K": [0.0052, 0.052, 0.49, 3.0]}}, "fermi_level_above_the_conduction_band_bottom_eV": {"300 K": [-0.09, -0.03, 0.05, 0.2], "600 K": [-0.25, -0.13, 0.0, 0.18], "900 K": [-0.44, -0.26, -0.08, 0.15]}, "conductivity_mass_in_electron_masses": {"300 K": [1.1, 1.1, 1.1, 1.4], "600 K": [1.2, 1.2, 1.2, 1.4], "900 K": [1.4, 1.4, 1.4, 1.6]}, "seebeck_mass_in_electron_masses": {"300 K": [1.3, 1.3, 1.4, 2.4], "600 K": [1.7, 1.7, 1.8, 2.2], "900 K": [2.0, 2.0, 2.0, 2.2]}, "highest_power_factor_over_relaxation_time_1e10_W_per_m_K2_s": {"300 K": 10, "600 K": 28, "900 K": 44}, "doping_at_that_power_factor_per_cm3": {"300 K": 9e+20, "600 K": 9e+20, "900 K": 1e+21}, "seebeck_coefficient_at_that_power_factor_microvolt_per_K": {"300 K": -74, "600 K": -125, "900 K": -156}, "with_a_coefficient_of_at_least_100_microvolt_per_K": {"highest_power_factor_over_relaxation_time_1e10_W_per_m_K2_s": {"300 K": 8.2}, "doping_at_that_power_factor_per_cm3": {"300 K": 4e+20}, "seebeck_coefficient_at_that_power_factor_microvolt_per_K": {"300 K": -101}}, "gap_of_these_bands_eV": 3.23}, "structure": {"cell": {"a": 6.872, "b": 9.044, "c": 7.458, "beta": 114.95}, "sites": [["Ag", "4e", 0, 0.3287, 0.25], ["Ge", "4e", 0, 0.6853, 0.25], ["Nb", "4a", 0, 0, 0], ["O", "4e", 0, 0.0629, 0.25], ["O", "8f", 0.0988, 0.2029, 0.6147], ["O", "8f", 0.1987, 0.4327, 0.9109]], "relaxed_in": "r²SCAN", "starting_structure": "a calculated one from the Alexandria database"}, "ground_state": {"method": "r²SCAN", "program": "dft", "energy_above_hull_meV_per_atom": 25, "magnetic_order": "none"}, "notes_on_the_results": {"notes": ["The bands are r²SCAN's, corrected by a fit to HSE06's own levels at 40 k-points. Near the edges the fit misses a point that is left out of it by about 1 meV, on average.", "The bands have a gap of 3.23 eV, against a gap of 2.05 eV in r²SCAN with spin–orbit coupling.", "Within 0.3 eV of their bottom, the conduction bands have minima at Γ (one valley).", "The highest power factor is sought among the dopings of 10¹⁷ to 10²¹ per cm³ that give the coefficient the carriers' own sign, and leave the Fermi level within 0.5 eV of the gap. At 900 K it is still rising at one of those limits. At 300 K its coefficient is under 100 μV/K in size, so the carriers' own conduction of heat would leave a poor thermoelectric."]}, "run_times": {"this_property": ["r²SCAN+SOC single point with band energies, 6 runs (16 atoms, 45 k-points): from 7 s (bands at 10 k-points) to 19 s (bands at 54 k-points) on 16 vCPUs, summing to 81 s.", "Gaussian-process model of a hybrid's correction to the bands, 3 runs: 1 to 2 s each on 4 vCPUs (Intel Xeon), summing to 4 s.", "HSE06+SOC single point with band energies, 3 runs (16 atoms, 3×3×3 k-mesh, light settings): from 59 s to 2.6 min (both of those: bands at 9 k-points) on 16 vCPUs, summing to 4.7 min.", "BoltzTraP2, band interpolation and Boltzmann transport (16 atoms, 13 bands, 182 irreducible k-points): 7 s on 4 vCPUs (Intel Xeon).", "BoltzTraP2, band interpolation and search for valleys (16 atoms, 13 bands, 182 irreducible k-points): 3 s on 4 vCPUs (Intel Xeon).", "Together these used 97 vCPU-minutes."]}}